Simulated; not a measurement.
{"formula": "ScIn", "space_group": "P4/mmm", "property": "optical response and colour of a metal", "method": {"name": "r²SCAN", "program": "dft", "known_error": "In our tests on 21 metals, its reflectance near 633 nm missed the measured one by 4 percentage points in the median, but by 19 to 28 in copper, TiN and AuAl₂, and in an earlier test by 38 in VN."}, "notes": ["The spectrum is that of independent particles, without local fields or spin–orbit coupling. The free electrons' damping isn't calculated, but taken as 0.1 eV. The transitions between bands are smeared by 0.1 eV, and their lifetimes, which would smooth peaks and dips, are left out.", "A reflectance is a flat surface's at normal incidence, and the colour is that of its mirror reflection in daylight. They and ε are means over polarisations. The film is free-standing and has that mean ε, and the sunlight is AM1.5G. The sphere is far smaller than the wavelength, and a value for a range is a mean over photon energy. The dip is the lowest clear local minimum from 390 to 750 nm, and its place is only rough.", "These are the figures of the magnetic order that is given, and can change much with that order. The plasma energy and colour can be far off if the moments are false.", "The lowest plasmon is taken as the first energy at which ε₁ rises through zero with an ε₂ under 2, or under 5 if that zero is sharp. The strongest peak of energy loss can lie far higher. Over 8 eV ε₁ often grazes zero, so the plasmon can be many eV wide, and another zero could have counted. Its energy hasn't been tested against measurement."], "caution": "The crystal's structure or ground state is in some doubt; see the notes after the results.", "values": {"unscreened_plasma_energy_of_free_electrons_eV": 4.05, "least_unscreened_plasma_energy_over_polarisations_eV": 3.81, "polarisation_of_plasmon_and_onset": "none, as they are those of the mean ε", "lowest_plasmon_eV": 13.03, "interband_onset_eV": null, "reflectance_percent": {"450 nm": 50, "550 nm": 48, "633 nm": 45, "650 nm": 45}, "permittivity_at_633_nm": {"ε1": 5.5, "ε2": 16}, "dip_in_reflectance": {"wavelength_nm": 650, "reflectance_percent": 45}, "interband_ε2": {"0.5 eV": 36, "0.75 eV": 26, "1 eV": 27, "1.25 eV": 14, "1.5 eV": 16, "2 eV": 16, "3 eV": 14, "5 eV": 11}, "colour_CIELAB": {"L*": 75, "a*": -1, "b*": -2, "C*": 2}, "sunlight_absorbed_by_an_opaque_piece_percent": 47, "daylight_through_a_10_nm_film_percent": 26, "width_of_hyperbolic_range_eV": 0.0, "absorption_of_a_small_sphere_in_water_um2_per_um3": {"400 to 700 nm": 14, "700 to 1350 nm": 7.4}, "mean_interband_ε2_from_800_to_2500_nm": 23}, "structure": {"cell": {"a": 3.197, "c": 4.359}, "sites": [["Sc", "1a", 0, 0, 0], ["In", "1d", 0.5, 0.5, 0.5]], "relaxed_in": "r²SCAN", "starting_structure": "a calculated one from the Open Quantum Materials Database"}, "ground_state": {"method": "r²SCAN", "program": "dft", "energy_above_hull_meV_per_atom": 0, "magnetic_order": "antiferromagnetic"}, "notes_on_the_results": {"notes": ["The free electrons' plasma energy is 4.05 eV (4.2 across c and 3.8 along c). The mean ε₁ first rises through zero at 1.31 eV, but with an ε₂ of 15 that is too damped to count as a plasmon. The lowest zero that is sharp, or has little loss, is the plasmon at 13.03 eV.", "Up to 8 eV, the mean ε₂ of the transitions between bands has local peaks of 13 at 4.6 eV and 3.8 at 7.3 eV. It is already over 1 at 0.3 eV, the lowest energy that is looked at, so no onset is given. A clear window, in which it stays under 1 just above the plasmon, is looked for only where the plasmon lies under 5 eV.", "Between 0.5 and 5 eV, a small sphere of it in water absorbs with its most prominent peak at 3.70 eV, where its cross-section for each volume is 37 μm² per μm³ and ε is −0.49 + 9.4i for the polarisation that absorbs most. The sphere's plasmon needs ε₁ near −3.5 and a small ε₂.", "From 4.45 eV to 5.34 eV, ε₁ is negative for one polarisation and positive for another, and that is the widest of several such stretches. But to count as hyperbolic it has to be larger in size than ε₂ in both, and no such range is 0.05 eV wide. Within that stretch it comes nearest at 4.72 eV, where ε is −5.0 + 14i across c and 2.4 + 9.7i along c.", "The remaining notes are on the crystal's structure and ground state.", "The crystal's relaxation began in space group Pm-3m with 2 atoms in the primitive cell, and didn't keep that symmetry.", "Learned potentials relaxed some other structures of this formula and put them higher, and DFT didn't calculate them, so one may still be lower.", "Only some starts reach its moments, and DFT often gives such a metal moments that the real one lacks, so this one's may not be real.", "Against the structure on which the magnetic orders were first compared, the lowest one's relaxation strains the crystal by up to 20.6%."]}, "run_times": {"this_property": ["r²SCAN single point with independent-particle optics (4 atoms, 2,744 k-points, 61 bands, k·p interpolation between the k-points, spin-polarised): 2.7 min on 4 vCPUs (Intel Xeon)."]}}